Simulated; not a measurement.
{"material": "amorphous Zr₆₁Ta₂₅Cu₁₄", "family": "amorphous metals", "design": {"base": "Zr", "second": "Ta", "second_percent": 25, "third": "Cu", "third_percent": 14, "fourth": null, "fourth_percent": 0}, "nominal_atomic_percent": {"Cu": 14.0, "Ta": 25.0, "Zr": 61.0}, "method": "One cell of this glass, which learned potentials quenched from the melt and DFT then relaxed. One cell's values scatter about the glass's. So fast a quench leaves more disorder than a real glass has, and the composition may really crystallise or unmix. VASP then calculated the cells in r²SCAN at one k-point, without spin. A cell counts as relaxed if no force is over 0.15 eV/Å. For the moduli, our DFT code relaxed the atoms of this cell further, to a tolerance of 0.01 eV/Å, in r²SCAN at one k-point, at VASP's volume and with spin treated as in VASP. No atom moved by more than 0.10 Å. Our DFT code then relaxed the atoms again under each of six strains, at ±1%. A cell gives no moduli if an atom then moves by over 0.15 Å. One k-point is coarse for a metal, so a finer mesh could move the moduli either way. The moduli are Voigt's averages, an upper bound. Neighbours are counted within the mean of their solid-angle shells, and their means are over the atoms. The mean bond length averages each kind of bond's median. The formation energy is from the elements' crystals and molecules, whose runs had their own cutoff and k-meshes, with no correction.", "check_against_measurements": {"summary": "Against measurements on amorphous metals, this method's mean error, and its root-mean-square error in a change, were: density 3% high and 9% (31 cases); Young's modulus 9% low and 17% (58 cases, and 2 with no value). Over amorphous materials of all sorts, they were 1% high and 2% for 50 bond lengths, and 1% high and 13% for 53 coordination numbers. No formation energy or thermal conductivity was compared. Magnetisations were compared almost only for alloys rich in Fe, Co and Ni. The spins start parallel, so a dilute alloy can keep a moment here and really be no ferromagnet, as Co₄₅Y₅₅ did, with 0.12 T. Moduli for which DFT relaxed the atoms under strain, as here, weren't compared with measurements. In those that were, a learned potential proposed how the atoms shift, which relaxes them less fully, and so gives stiffer values. So this record's method is probably further below measured moduli, on average, than that comparison shows.", "properties": {"density": {"bar": "missed, with an error in a change of 9%, against a bar of 5.5% and 80% for predicting no change", "least_change_taken_as_resolved": "10%"}, "Young's modulus": {"bar": "unchecked", "least_change_taken_as_resolved": "22%"}}}, "atoms_in_the_cell": {"Cu": 14, "Ta": 24, "Zr": 60}, "density_g_per_cm3": 8.9, "youngs_modulus_gpa": 62.708, "mean_coordination": 12.367, "mean_bond_length_angstrom": 3.087, "formation_energy_ev_per_atom": 0.101, "bulk_modulus_gpa": 109.617, "shear_modulus_gpa": 22.321, "failures": [], "structure_from_the_learned_potential": {"cubic_cell_side_angstrom": 12.64, "positions_angstrom": {"Cu": [[5.809, 0.699, 9.937], [4.738, 12.527, 1.328], [9.29, 5.481, 0.341], [9.531, 11.882, 3.514], [3.817, 2.22, 9.982], [5.22, 7.608, 1.6], [2.834, 12.367, 6.426], [4.342, 4.482, 10.931], [1.48, 8.209, 8.305], [6.238, 11.058, 10.293], [9.186, 2.102, 6.817], [0.492, 2.314, 3.274], [3.288, 9.685, 6.911], [0.084, 6.377, 9.643]], "Ta": [[9.111, 7.78, 5.524], [4.073, 11.61, 8.549], [1.453, 7.972, 5.587], [7.938, 5.631, 10.729], [6.036, 1.987, 2.444], [0.603, 0.009, 12.083], [6.797, 11.852, 2.807], [5.377, 5.578, 3.155], [9.868, 9.064, 3.014], [11.743, 12.101, 9.778], [3.407, 8.452, 12.362], [8.587, 6.595, 8.048], [4.288, 8.129, 4.696], [11.872, 2.18, 10.652], [12.598, 9.078, 2.664], [3.79, 7.165, 7.238], [4.537, 2.345, 0.052], [11.993, 4.678, 11.995], [12.018, 2.211, 0.927], [8.782, 1.372, 2.118], [1.469, 5.623, 7.272], [5.544, 6.9, 11.679], [5.873, 6.312, 8.927], [9.434, 9.368, 7.77]], "Zr": [[10.531, 4.103, 2.451], [5.277, 11.103, 5.556], [7.264, 11.878, 7.951], [1.906, 2.909, 12.018], [3.418, 5.527, 0.555], [9.094, 10.937, 10.394], [7.558, 8.493, 10.186], [4.025, 0.526, 4.057], [2.241, 2.56, 6.252], [10.364, 7.132, 10.78], [3.317, 3.331, 2.714], [8.352, 10.606, 5.378], [12.553, 4.066, 5.237], [1.739, 0.758, 9.128], [5.918, 10.037, 0.062], [11.837, 1.997, 7.561], [4.372, 10.176, 2.589], [2.152, 0.821, 1.69], [5.139, 3.26, 5.149], [11.516, 9.774, 5.336], [6.882, 8.784, 3.462], [7.845, 3.687, 3.842], [9.07, 1.351, 9.46], [11.73, 6.757, 4.187], [8.454, 6.319, 3.072], [8.763, 10.811, 0.962], [6.508, 3.164, 10.414], [10.582, 1.634, 4.416], [1.767, 10.279, 10.302], [2.919, 5.475, 4.846], [5.034, 1.347, 7.443], [3.743, 12.281, 11.519], [2.858, 6.52, 10.049], [8.048, 7.83, 0.528], [0.786, 7.46, 12.201], [10.37, 12.124, 7.116], [10.259, 0.232, 12.315], [6.393, 6.085, 5.784], [9.702, 4.753, 5.961], [6.63, 4.406, 0.764], [9.326, 3.081, 12.142], [10.365, 4.342, 9.14], [1.085, 3.877, 9.314], [7.319, 3.797, 7.677], [1.865, 10.507, 0.925], [4.547, 9.025, 9.68], [2.381, 7.57, 2.582], [7.021, 0.6, 12.439], [0.827, 10.847, 7.403], [11.491, 9.954, 12.426], [11.483, 7.017, 7.278], [0.415, 0.331, 5.129], [6.457, 8.798, 7.149], [11.101, 7.059, 1.214], [7.395, 0.949, 5.061], [0.719, 4.878, 1.995], [11.898, 11.921, 2.294], [2.032, 10.519, 4.35], [11.778, 9.243, 9.406], [4.045, 4.252, 8.034]]}}, "structure_relaxed_by_dft": {"cubic_cell_side_angstrom": 12.594, "positions_angstrom": {"Cu": [[5.729, 0.696, 9.904], [4.78, 12.482, 1.275], [9.31, 5.482, 0.235], [9.789, 11.945, 3.853], [3.775, 2.235, 10.033], [5.198, 7.641, 1.531], [2.791, 12.347, 6.286], [4.376, 4.517, 10.918], [1.583, 8.245, 8.25], [6.167, 10.983, 10.167], [9.11, 2.06, 6.872], [0.539, 2.375, 3.357], [3.325, 9.596, 6.817], [0.067, 6.283, 9.66]], "Ta": [[9.085, 7.767, 5.563], [3.994, 11.527, 8.44], [1.485, 7.893, 5.473], [7.89, 5.588, 10.655], [6.184, 1.922, 2.342], [0.643, 0.089, 12.008], [6.933, 11.774, 2.821], [5.351, 5.629, 3.069], [9.84, 9.087, 3.074], [11.653, 12.039, 9.763], [3.35, 8.468, 12.267], [8.528, 6.5, 8.016], [4.297, 8.074, 4.684], [11.796, 2.16, 10.575], [12.582, 9.077, 2.788], [3.818, 7.017, 7.172], [4.581, 2.369, 0.064], [11.922, 4.698, 11.936], [12.009, 2.247, 0.952], [8.924, 1.263, 2.187], [1.471, 5.76, 7.256], [5.455, 6.889, 11.616], [5.82, 6.248, 8.879], [9.448, 9.319, 7.862]], "Zr": [[10.448, 4.126, 2.418], [5.292, 11.143, 5.548], [7.22, 11.898, 7.892], [1.882, 3.029, 11.859], [3.376, 5.512, 0.611], [9.045, 10.838, 10.409], [7.472, 8.487, 10.164], [4.144, 0.559, 3.968], [2.153, 2.387, 5.942], [10.29, 7.176, 10.684], [3.372, 3.297, 2.649], [8.308, 10.532, 5.39], [12.528, 4.147, 5.483], [1.716, 0.797, 9.023], [5.881, 10.02, 0.039], [11.764, 1.832, 7.503], [4.448, 10.169, 2.606], [2.139, 0.891, 1.718], [5.1, 3.238, 5.191], [11.486, 9.667, 5.452], [6.865, 8.672, 3.498], [7.661, 3.758, 3.833], [8.983, 1.331, 9.538], [11.651, 6.711, 4.252], [8.464, 6.29, 3.074], [8.793, 10.707, 0.979], [6.497, 3.126, 10.427], [10.658, 1.897, 4.457], [1.775, 10.304, 10.228], [2.873, 5.375, 4.73], [4.887, 1.35, 7.444], [3.712, 12.231, 11.463], [2.775, 6.458, 10.029], [7.972, 7.8, 0.5], [0.778, 7.378, 12.274], [10.232, 12.045, 7.12], [10.225, 0.216, 12.267], [6.397, 6.074, 5.721], [9.604, 4.732, 5.876], [6.632, 4.49, 0.747], [9.256, 2.988, 12.186], [10.228, 4.238, 9.06], [0.959, 3.775, 9.022], [7.211, 3.727, 7.619], [1.91, 10.547, 0.96], [4.425, 8.985, 9.558], [2.373, 7.595, 2.552], [7.05, 0.528, 12.334], [0.835, 10.846, 7.344], [11.531, 9.97, 12.407], [11.407, 6.93, 7.335], [0.147, 0.069, 5.031], [6.408, 8.784, 7.14], [11.042, 7.1, 1.229], [7.438, 0.958, 5.058], [0.692, 4.848, 2.052], [11.843, 11.952, 2.167], [2.118, 10.516, 4.298], [11.875, 9.167, 9.401], [3.939, 4.12, 8.029]]}}, "run_times": ["tight r²SCAN relaxation in our DFT code, 6 runs (98 to 102 atoms): 63 to 129 s each on 16 vCPUs (AMD EPYC).", "r²SCAN relaxations in our DFT code at a strain of each sign, 30 runs (98 to 102 atoms): 94 to 359 s each on 16 vCPUs (AMD EPYC, Intel Xeon)."]}